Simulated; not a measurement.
{"formula": "Ta2ZnGa2Al3", "space_group": "P-4m2", "property": "optical response and colour of a metal", "method": {"name": "r²SCAN", "program": "dft", "known_error": "In our tests on 21 metals, its reflectance near 633 nm missed the measured one by 4 percentage points in the median, but by 19 to 28 in copper, TiN and AuAl₂, and in an earlier test by 38 in VN."}, "notes": ["The spectrum is that of independent particles, without local fields or spin–orbit coupling. The free electrons' damping isn't calculated, but taken as 0.1 eV. The transitions between bands are smeared by 0.1 eV, and their lifetimes, which would smooth peaks and dips, are left out.", "A reflectance is a flat surface's at normal incidence, and the colour is that of its mirror reflection in daylight. They and ε are means over polarisations. The film is free-standing and has that mean ε, and the sunlight is AM1.5G. The sphere is far smaller than the wavelength, and a value for a range is a mean over photon energy.", "The lowest plasmon is taken as the first energy at which ε₁ rises through zero with an ε₂ under 2, or under 5 if that zero is sharp. The strongest peak of energy loss can lie far higher. Over 8 eV ε₁ often grazes zero, so the plasmon can be many eV wide, and another zero could have counted. Its energy hasn't been tested against measurement."], "structure": {"cell": {"a": 3.784, "c": 8.624}, "sites": [["Ta", "2g", 0, 0.5, 0.2533], ["Zn", "1a", 0, 0, 0], ["Ga", "1b", 0.5, 0.5, 0], ["Ga", "1c", 0.5, 0.5, 0.5], ["Al", "1d", 0, 0, 0.5], ["Al", "2g", 0, 0.5, 0.7629]], "relaxed_in": "r²SCAN", "starting_structure": "a calculated one, made by putting other elements into a structure from the Materials Project or the Crystallography Open Database and relaxing it with the learned potential PET-OMat"}, "values": {"unscreened_plasma_energy_of_free_electrons_eV": 3.44, "least_unscreened_plasma_energy_over_polarisations_eV": 3.32, "polarisation_of_plasmon_and_onset": "none, as they are those of the mean ε", "lowest_plasmon_eV": 17.49, "interband_onset_eV": null, "reflectance_percent": {"450 nm": 51, "550 nm": 47, "633 nm": 47, "650 nm": 47}, "permittivity_at_633_nm": {"ε1": 15, "ε2": 18}, "interband_ε2": {"0.5 eV": 17, "0.75 eV": 16, "1 eV": 13, "1.25 eV": 14, "1.5 eV": 17, "2 eV": 18, "3 eV": 24, "5 eV": 18}, "colour_CIELAB": {"L*": 74, "a*": 2, "b*": -3, "C*": 4}, "sunlight_absorbed_by_an_opaque_piece_percent": 52, "daylight_through_a_10_nm_film_percent": 22, "width_of_hyperbolic_range_eV": 0.0, "absorption_of_a_small_sphere_in_water_um2_per_um3": {"400 to 700 nm": 7.2, "700 to 1350 nm": 3.8}, "mean_interband_ε2_from_800_to_2500_nm": 15}, "ground_state": {"method": "r²SCAN", "program": "dft", "energy_above_hull_meV_per_atom": 58, "magnetic_order": "none"}, "notes_on_the_results": {"notes": ["The free electrons' plasma energy is 3.44 eV (3.3 across c and 3.7 along c). The mean ε₁ first rises through zero at 0.73 eV, but with an ε₂ of 19 that is too damped to count as a plasmon. The lowest zero that is sharp, or has little loss, is the plasmon at 17.49 eV.", "Up to 8 eV, the mean ε₂ of the transitions between bands has a local peak of 24 at 3.0 eV. It is already over 1 at 0.3 eV, the lowest energy that is looked at, so no onset is given. A clear window, in which it stays under 1 just above the plasmon, is looked for only where the plasmon lies under 5 eV.", "At 633 nm, depending on the polarisation, it reflects 45% across c and 52% along c, a contrast of 7 points.", "Between 0.5 and 5 eV, a small sphere of it in water absorbs with its most prominent peak at 0.83 eV, where its cross-section for each volume is 4.5 μm² per μm³ and ε is 1.8 + 14i for the polarisation that absorbs most. By 5 eV that cross-section has risen further, to 30. The sphere's plasmon needs ε₁ near −3.5 and a small ε₂.", "From 4.59 eV to 4.98 eV, ε₁ is negative for one polarisation and positive for another, and that is the widest of several such stretches. But to count as hyperbolic it has to be larger in size than ε₂ in both, and no such range is 0.05 eV wide. Within that stretch it comes nearest at 4.76 eV, where ε is −3.7 + 20i across c and 1.0 + 14i along c."]}, "run_times": {"this_property": ["r²SCAN single point with independent-particle optics (8 atoms, 486 k-points, 85 bands, k·p interpolation between the k-points): 2.2 min on 4 vCPUs (Intel Xeon)."]}}